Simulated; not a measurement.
{"material": "amorphous SiO₂/largely crystalline HfO₂ with an oxide layer of 50% Ba and 50% Li", "family": "dipole layers between amorphous silica and largely crystalline hafnia", "design": {"dopant": "Li", "codopant": "Ba", "share": 50}, "added_cations_1e14_per_cm2": {"Ba": 3.63, "Li": 3.63}, "method": "Learned potentials made this structure. NEP89 quenched the two films, and PET-MAD relaxed them, and then, with every mass set to 25 u, melted the middle of the stack at 5000 K, held it at 3200 K for 4.5 ps, cooled it to 1400 K in 9 ps and then to 100 K, and relaxed it. r²SCAN at 500 eV (PAW, Γ point, dipole correction) then relaxed it for up to 12 steps, towards 0.12 eV/Å. Atoms tagged 0 stayed where the potentials put them, and those tagged 2 moved as one body. The undoped stacks' and crystalline oxides' values were calculated beforehand in the DFT code, with the same PAW files. A threshold shift is the vacuum step of a blank, which is the same stack with a layer of HfO₂, less this stack's.", "check_against_measurements": "This method missed its check: for six elements, differences between mean shifts were 0.32 V off, where 0.25 was allowed and predicting no change gives 0.44. That supports a large change's direction, and not its size. The other quantities are unchecked. No measured shift was compared for Ba. No measured shift was compared for Li.", "limits": "There is no silicon channel, gate metal or fixed charge, and the layer was put at the interface by hand. The potentials have no explicit long-range electrostatics. PET-MAD's energies favour large dipoles more than r²SCAN's do, so it probably exaggerates differences between layers. The slab's free faces can set its gap. The melt's height is fixed by an assumed volume for each oxide, which the added thickness mostly repeats.", "note": "This is one small glass. Its step scatters from glass to glass by 0.6 to 1.2 V, depending on the layer, so only the mean of many is a prediction. A state's shares are as the DFT code divides it among the atoms, and another division would give other shares.", "zero_of_the_shifts": "The blank only adds HfO₂ to HfO₂, which should shift nothing, yet its vacuum step lies 0.26 ± 0.05 V from that of the stack with no layer, for an unknown cause. So the zero of these shifts is unsure by about that much, and those from the blank were mostly more negative than the measured ones.", "threshold_shift_of_all_cells_V": {"mean": -1.158, "standard_error": 0.077, "cells": 126, "mean_from_the_stack_with_no_layer": -0.893}, "r2SCAN": {"vacuum_step_hafnia_less_silica_eV": -0.989, "slab_gap_eV": 3.981, "highest_filled_state_shares": {"Si": 0.01, "O": 0.93, "Hf": 0.05, "Ba": 0.02, "Li": 0.0}, "lowest_empty_state_shares": {"Si": 0.0, "O": 0.39, "Hf": 0.61, "Ba": 0.0, "Li": 0.0}, "threshold_shift_V": -0.537, "largest_force_left_eV_per_angstrom": 0.07, "dopants": {"Ba": {"effective_coordination_number": 5.29, "oxygen_bond_angstrom": 2.683, "share_of_its_oxygens_on_Si": 0.53, "share_of_its_oxygens_on_Hf": 0.53}, "Li": {"effective_coordination_number": 2.75, "oxygen_bond_angstrom": 1.954, "share_of_its_oxygens_on_Si": 0.9, "share_of_its_oxygens_on_Hf": 0.1}}, "Si_O_Si_bridges": 43, "oxygens_on_one_Si": 10, "O_O_bonds": 0}, "structure_from_the_learned_potentials": {"cell_angstrom": [10.5, 10.5, 29.0], "elements": "Si Si O O Si O Si O Si Si O O O O O O Si O O Si O O Si O O O O O Si O O O O Si O O Si Si O O Si O Si Si O O Si Si O O O O O O Si O O O O O O O Si O O Si O Si Si O O Si O O O Hf Hf O Hf Hf O Hf Hf O O O O O O Hf O O O O O O O O O Hf Hf O O O Hf Hf O O O Hf O O O O Hf O Hf O O Hf Hf O Hf Hf Hf Hf O O O O O Hf O Hf O O O O O Hf O O O Hf Ba O O O Li Ba Li Li O Li O Ba O Ba", "tags": "10101111000111100010000110110000000110011110001110101001110001100001000111221222111212212211122122212112111212222121112212112121112222112121112211111111111111", "positions_angstrom": [[9.833, 3.759, 12.12], [3.743, 7.962, 6.342], [8.331, 6.706, 12.81], [6.683, 7.696, 8.237], [8.16, 6.103, 11.365], [1.212, 7.768, 9.69], [7.058, 0.145, 11.965], [2.704, 5.6, 9.357], [7.82, 4.75, 7.395], [2.595, 2.684, 7.671], [5.491, 1.182, 6.508], [3.722, 0.426, 13.059], [1.321, 6.988, 13.764], [6.182, 1.579, 12.267], [6.222, 10.053, 10.633], [7.615, 5.301, 8.913], [2.109, 6.927, 8.651], [10.08, 1.79, 8.507], [6.688, 6.582, 10.712], [6.416, 6.373, 9.121], [4.412, 10.348, 8.47], [3.906, 3.559, 7.99], [4.159, 0.345, 6.934], [8.555, 0.685, 11.502], [7.129, 9.709, 13.199], [9.396, 4.462, 7.231], [2.899, 5.383, 12.257], [4.204, 1.242, 10.629], [6.806, 7.455, 6.625], [1.114, 6.364, 7.519], [6.284, 1.548, 9.004], [2.072, 2.208, 9.107], [2.573, 7.153, 5.489], [4.028, 4.717, 9.111], [5.128, 5.672, 8.458], [0.057, 3.161, 10.751], [10.075, 7.892, 9.749], [6.64, 1.864, 7.439], [7.368, 5.939, 6.369], [0.322, 4.946, 12.658], [2.975, 3.686, 15.757], [8.395, 4.438, 11.499], [9.992, 10.388, 11.621], [9.496, 8.738, 6.697], [3.752, 9.564, 6.042], [1.523, 3.654, 6.998], [4.485, 1.532, 12.22], [0.59, 1.995, 9.773], [4.631, 4.278, 10.543], [0.493, 5.216, 5.302], [5.471, 5.194, 12.964], [6.892, 3.44, 7.162], [9.425, 2.788, 13.299], [9.544, 8.254, 8.258], [1.056, 6.641, 5.927], [9.396, 6.566, 10.361], [9.71, 9.019, 10.815], [0.66, 0.668, 10.719], [3.296, 7.754, 7.906], [2.926, 1.389, 6.78], [8.011, 1.134, 7.042], [7.977, 0.173, 18.619], [1.718, 5.503, 13.376], [10.473, 7.84, 5.744], [5.292, 7.533, 6.009], [9.605, 1.288, 7.013], [10.063, 10.273, 6.632], [5.266, 0.47, 9.698], [0.107, 3.94, 6.294], [7.954, 8.522, 6.155], [10.096, 2.412, 5.905], [4.281, 4.545, 12.16], [2.809, 0.46, 18.029], [0.366, 7.358, 17.946], [1.862, 4.04, 21.881], [8.581, 0.539, 23.263], [6.954, 2.086, 18.156], [4.58, 7.545, 21.688], [3.334, 0.541, 23.273], [5.995, 2.291, 22.163], [5.748, 5.822, 20.058], [1.607, 9.23, 17.964], [1.687, 2.209, 18.115], [9.832, 4.043, 21.677], [0.078, 9.288, 19.82], [9.831, 0.542, 21.681], [4.63, 2.294, 23.639], [5.609, 9.317, 19.962], [4.58, 0.545, 21.685], [0.748, 5.791, 22.163], [4.41, 3.066, 15.467], [8.581, 5.528, 19.18], [1.545, 9.486, 16.075], [9.829, 7.542, 21.678], [1.861, 7.543, 21.883], [3.055, 9.281, 19.805], [9.879, 2.294, 23.637], [7.439, 9.292, 23.687], [7.438, 5.787, 23.692], [6.591, 9.277, 17.977], [5.995, 9.291, 22.165], [5.463, 0.646, 18.007], [6.064, 4.019, 18.132], [2.188, 2.292, 23.698], [9.649, 7.386, 19.485], [9.635, 0.672, 19.552], [2.183, 4.566, 14.63], [2.189, 9.292, 23.698], [3.251, 2.537, 19.371], [3.333, 7.541, 23.275], [7.11, 0.541, 21.872], [4.58, 4.049, 21.687], [1.86, 0.541, 21.885], [1.951, 2.417, 16.134], [0.748, 2.291, 22.167], [5.698, 2.271, 20.084], [6.894, 6.001, 18.054], [0.53, 5.808, 20.044], [9.88, 9.288, 23.637], [8.584, 7.538, 23.264], [9.821, 4.038, 19.605], [7.437, 2.289, 23.686], [4.197, 0.523, 19.581], [4.21, 7.587, 19.579], [0.747, 9.29, 22.166], [1.821, 5.828, 18.242], [7.111, 4.041, 21.873], [3.226, 5.664, 19.656], [6.283, 9.355, 16.122], [0.529, 2.249, 20.041], [7.107, 7.539, 21.879], [3.333, 4.041, 23.274], [9.879, 5.789, 23.634], [8.583, 4.039, 23.262], [0.249, 0.736, 17.911], [7.753, 2.144, 16.437], [4.63, 5.792, 23.649], [8.021, 7.876, 18.47], [2.187, 5.792, 23.694], [4.628, 4.064, 19.583], [2.846, 7.576, 17.959], [8.538, 2.524, 19.383], [4.632, 9.294, 23.644], [5.993, 5.789, 22.17], [4.117, 0.405, 15.623], [3.988, 3.002, 12.627], [0.59, 4.048, 18.074], [0.216, 10.159, 13.03], [10.123, 6.889, 13.016], [6.363, 7.557, 14.2], [1.225, 8.626, 14.483], [7.08, 3.049, 10.958], [7.177, 5.871, 16.192], [2.007, 0.159, 12.319], [3.004, 4.59, 17.153], [9.892, 1.071, 15.18], [5.48, 7.481, 18.03], [6.861, 3.807, 14.651]]}, "structure_after_r2SCAN": {"cell_angstrom": [10.5, 10.5, 29.0], "elements": "Si Si O O Si O Si O Si Si O O O O O O Si O O Si O O Si O O O O O Si O O O O Si O O Si Si O O Si O Si Si O O Si Si O O O O O O Si O O O O O O O Si O O Si O Si Si O O Si O O O Hf Hf O Hf Hf O Hf Hf O O O O O O Hf O O O O O O O O O Hf Hf O O O Hf Hf O O O Hf O O O O Hf O Hf O O Hf Hf O Hf Hf Hf Hf O O O O O Hf O Hf O O O O O Hf O O O Hf Ba O O O Li Ba Li Li O Li O Ba O Ba", "tags": "10101111000111100010000110110000000110011110001110101001110001100001000111221222111212212211122122212112111212222121112212112121112222112121112211111111111111", "positions_angstrom": [[9.751, 3.753, 12.131], [3.743, 7.962, 6.342], [8.212, 6.802, 12.84], [6.683, 7.696, 8.237], [8.135, 6.174, 11.394], [1.206, 7.767, 9.69], [7.046, 0.275, 11.949], [2.71, 5.605, 9.363], [7.82, 4.75, 7.395], [2.595, 2.684, 7.671], [5.491, 1.182, 6.508], [3.673, 0.357, 12.932], [1.228, 7.092, 13.638], [6.101, 1.661, 12.254], [6.166, 10.092, 10.695], [7.615, 5.301, 8.913], [2.109, 6.927, 8.651], [10.08, 1.79, 8.507], [6.662, 6.604, 10.708], [6.416, 6.373, 9.121], [4.412, 10.348, 8.47], [3.906, 3.559, 7.99], [4.159, 0.345, 6.934], [8.521, 0.762, 11.399], [7.248, 9.916, 13.242], [9.396, 4.462, 7.231], [2.789, 5.358, 12.244], [4.173, 1.298, 10.567], [6.806, 7.455, 6.625], [1.114, 6.364, 7.519], [6.284, 1.548, 9.004], [2.072, 2.208, 9.107], [2.573, 7.153, 5.489], [4.028, 4.717, 9.111], [5.128, 5.672, 8.458], [0.031, 3.209, 10.756], [10.071, 7.911, 9.748], [6.64, 1.864, 7.439], [7.368, 5.939, 6.369], [0.225, 4.921, 12.77], [2.819, 3.802, 15.799], [8.347, 4.517, 11.536], [9.935, 10.439, 11.553], [9.496, 8.738, 6.697], [3.752, 9.564, 6.042], [1.523, 3.654, 6.998], [4.411, 1.529, 12.164], [0.578, 2.042, 9.772], [4.592, 4.231, 10.542], [0.493, 5.216, 5.302], [5.399, 5.13, 12.855], [6.892, 3.44, 7.162], [9.273, 2.749, 13.254], [9.544, 8.254, 8.258], [1.056, 6.641, 5.927], [9.373, 6.612, 10.397], [9.662, 9.092, 10.727], [0.647, 0.719, 10.716], [3.296, 7.754, 7.906], [2.926, 1.389, 6.78], [8.011, 1.134, 7.042], [7.404, 0.25, 18.448], [1.631, 5.582, 13.374], [10.473, 7.84, 5.744], [5.292, 7.533, 6.009], [9.605, 1.288, 7.013], [10.063, 10.273, 6.632], [5.254, 0.495, 9.691], [0.107, 3.94, 6.294], [7.954, 8.522, 6.155], [10.096, 2.412, 5.905], [4.15, 4.497, 12.142], [2.247, 0.52, 17.814], [-0.173, 7.421, 17.732], [1.241, 4.126, 21.637], [7.96, 0.625, 23.019], [6.388, 2.169, 17.958], [3.959, 7.631, 21.444], [2.714, 0.628, 23.029], [5.374, 2.377, 21.919], [5.142, 5.916, 19.796], [1.069, 9.269, 17.76], [1.147, 2.257, 17.899], [9.211, 4.13, 21.433], [-0.474, 9.372, 19.588], [9.21, 0.628, 21.437], [4.01, 2.381, 23.395], [5.036, 9.393, 19.743], [3.959, 0.631, 21.441], [0.127, 5.878, 21.919], [4.233, 3.166, 15.475], [8.045, 5.611, 18.923], [1.014, 9.547, 15.878], [9.208, 7.629, 21.434], [1.24, 7.629, 21.639], [2.484, 9.34, 19.56], [9.258, 2.38, 23.393], [6.818, 9.378, 23.443], [6.817, 5.873, 23.448], [6.046, 9.362, 17.765], [5.374, 9.378, 21.921], [4.905, 0.707, 17.787], [5.582, 4.117, 17.944], [1.567, 2.378, 23.454], [9.092, 7.469, 19.253], [9.077, 0.759, 19.308], [2.148, 4.85, 14.738], [1.568, 9.378, 23.454], [2.65, 2.561, 19.226], [2.712, 7.628, 23.031], [6.489, 0.627, 21.627], [3.96, 4.135, 21.443], [1.239, 0.628, 21.641], [1.72, 2.583, 16.01], [0.127, 2.377, 21.922], [5.096, 2.363, 19.828], [6.347, 6.1, 17.85], [-0.042, 5.883, 19.805], [9.259, 9.374, 23.393], [7.963, 7.624, 23.02], [9.277, 4.114, 19.352], [6.816, 2.375, 23.442], [3.626, 0.61, 19.357], [3.661, 7.664, 19.346], [0.126, 9.377, 21.922], [1.294, 5.898, 18.088], [6.49, 4.128, 21.629], [2.614, 5.798, 19.556], [5.862, 9.466, 15.884], [-0.045, 2.34, 19.797], [6.486, 7.625, 21.635], [2.712, 4.127, 23.03], [9.258, 5.875, 23.39], [7.962, 4.125, 23.018], [-0.315, 0.823, 17.661], [7.293, 2.158, 16.292], [4.009, 5.878, 23.405], [7.467, 7.972, 18.275], [1.566, 5.878, 23.45], [4.004, 4.162, 19.272], [2.314, 7.61, 17.714], [7.985, 2.614, 19.151], [4.011, 9.38, 23.4], [5.372, 5.875, 21.926], [3.616, 0.526, 15.485], [3.815, 2.962, 12.602], [0.098, 4.14, 17.825], [0.128, 10.165, 12.966], [9.949, 6.784, 13.272], [6.064, 7.71, 14.001], [0.942, 8.8, 14.203], [6.697, 3.483, 11.132], [6.736, 6.037, 15.998], [1.916, 0.18, 12.228], [2.784, 4.578, 17.298], [9.149, 0.717, 14.987], [4.929, 7.584, 17.78], [6.792, 3.92, 14.594]]}, "run_times": ["melt and quench of 2 cells with the learned potential PET-MAD, 64 runs (158 atoms): 1,966 to 4,964 s each on 4 vCPUs (AMD EPYC, Intel Xeon).", "r²SCAN relaxation, 126 runs (158 atoms): 101 to 1,729 s each on 16 vCPUs (AMD EPYC, Intel Xeon).", "HSE06 single point, 4 runs (158 atoms): 410 to 620 s each on 16 vCPUs (AMD EPYC)."]}